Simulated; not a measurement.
{"step": "RhCl(PF3)2* + BH2* → Rh(PF3)2* + BH2Cl*", "face": "Rh(211)", "about": "Part of a network of reactions for the thermal atomic layer deposition of Rh on itself. The slab was cut from the crystal at rev-vdW-DF2's lattice (a = 3.811 Å), and is 8.4 Å thick, with its lowest 50% of atoms held. It has (111) terraces three atoms wide, between (100) steps. In rev-vdW-DF2's tests of this slab with Cl, CO and an adatom, a finer k-mesh than the energies' moved an energy of adsorption by up to 0.02 eV (1.3%), a wider cell (where the site was the same) by 0.006 eV (0.4%), and more held layers by 0.03 eV (1.7%), where the percentages are of those energies' mean size. The clean slab has no moment in rev-vdW-DF2, but r²SCAN+rVV10 has a magnetic state that is 2 meV an atom lower, which isn't used.", "method": "Plane-wave PAW DFT in our DFT code. rev-vdW-DF2 made the structures and vibrations, from starts that learned potentials proposed, and r²SCAN+rVV10, optB88-vdW and RPBE are single points on those structures. optB88-vdW is close kin to rev-vdW-DF2, so their agreement shows little, and RPBE has no dispersion, so it binds large fragments too weakly. A star marks what is adsorbed. Each fragment is alone in its cell on a clean face, where a film that grows is crowded and rough. Energies are electronic, with no zero-point energy unless they say so. The slab is Rh120, with its lowest 60 atoms held, in a cell of 1.78 nm² by 25 Å, with a dipole correction. Its k-mesh is 2×2 shifted for structures and 2×2 shifted for energies, which are extrapolated from a Gaussian smearing of 0.2 eV. Each energy had a search for lower electronic states. rev-vdW-DF2's also tested for a magnet, and the other methods have spin only where it found one. Wavenumbers are with the slab held still, so by the reduced mass the stretch of a bond to one of its atoms is too low, by up to about half where that atom is much the lighter. Reactants and products are each at their lowest found, and apart, from runs that aren't among those timed here. For a metal complex that any cycle doses, a whole silane, H2, O2, O3 and N2O, that is only among the forms in which it lands from the gas. Atoms count as bonded within 1.22 times the sum of their covalent radii plus 0.1 Å, and hollows of different stacking aren't told apart.", "search": "The learned potential PET-MAD began 18 scans and 40 guesses with the bonds half made, and refined the lowest, which it also tried at 24 other places. Another learned potential climbed from 32 copies of the lowest tops. A second search began from a low pose of RhCl(PF3)2* that DFT had relaxed. DFT tried 4 of the lowest paths, and a lower one may exist. Moves between sites and conformers are taken to be faster than the step. One calculator jumped between all these structures, which is the likely cause of any warning on its trajectory's energy.", "known_errors": ["Against 15 barriers of small molecules on Ru, Rh, Ir and NiAl, derived from measurements (three are those of functionals that match molecular beams, one of them RPBE), the mean absolute error was 0.41 eV (46% of the mean size) in rev-vdW-DF2, 0.50 (55%) in r²SCAN+rVV10, 0.35 (39%) in optB88-vdW and 0.16 (18%) in RPBE. On average rev-vdW-DF2 put the 7 from the gas 0.56 eV (77%) too low, the 5 splittings on the surface 0.29 eV (31%) too low and the 3 recombinations 0.28 eV (22%) too high. In rev-vdW-DF2, 29 differences between them of over 0.2 eV (0.87 on average) were 58% off, and 86% had the right sign. So rev-vdW-DF2 missed our pass mark (0.2 eV and 25%, with differences under 50% off and 85% right in sign). RPBE met it. Trends between faces are barely tested. No measured case had a halogen, a precursor or a large ligand, or was on Mo or a silicide.", "In all 26 whole reactions that were checked against tabulated enthalpies (of metal halides, carbonyls and RuO₄), all four methods put the way from the gaseous precursor to the film too far uphill, by a mean 1.6 to 1.9 eV a molecule (47% to 57% of the mean size). Their spread doesn't show this error, and how it's shared among the steps is unknown.", "A random 162 steps were searched again on PET-MAD alone, about three times as hard and from another seed. In rev-vdW-DF2 its top was over 0.1 eV lower (about 14% of a typical barrier) in 24, and that much higher in 11. Only 10 of the lower ones were converged saddles that lead to the products, and those were at most 0.5 eV lower.", "As a test of the program alone, VASP made r²SCAN+rVV10 single points on the same structures for 1099 steps of smaller fragments without spin. Its barriers differed from our DFT code's by a mean 0.004 eV (0.6% of their mean size), and by at most 0.03."], "outcome": "On the lowest proposed path DFT found no saddle, and its start relaxed straight to the products. The top is no stationary point: DFT relaxed it with its reacting coordinates held where PET-MAD's path was highest, and with springs on any other bond within the adsorbate that was about to part. Its distances from the slab were held too, as a first relaxation slid away from that point or was otherwise unsound.", "reaction_energy_eV": {"rev-vdW-DF2": 0.12, "r²SCAN+rVV10": 0.19, "optB88-vdW": 0.07, "RPBE": -0.05, "range": "0.24 eV, 223% of their mean size (0.12 eV without RPBE)", "signs": "differ, but only by RPBE's"}, "in_rev-vdW-DF2": {"apart": {"RhCl(PF3)2*": "Rh to 5 Rh; Cl to 3 Rh; P to 1 Rh", "BH2*": "B to 5 Rh; H to 2 Rh; H to 1 Rh", "Rh(PF3)2*": "Rh to 5 Rh", "BH2Cl*": "B to 3 Rh; H to 1 Rh (×2); Cl to 1 Rh"}, "along_the_path": {"top": {"eV_against_the_top_on_the_structures_mesh": 0.0, "parting_Rh1–Cl2_Å": 2.64, "forming_Cl2–B11_Å": 2.32, "bonded": "Rh to 5 Rh; Cl to 1 Rh; P to 1 Rh; B to 3 Rh; H to 1 Rh (×2)"}, "after": {"eV_against_the_top_on_the_structures_mesh": -0.4, "parting_Rh1–Cl2_Å": 3.62, "forming_Cl2–B11_Å": 1.82, "bonded": "Rh to 5 Rh; Cl to 1 Rh; P to 1 Rh; B to 3 Rh; H to 1 Rh (×2)"}}, "at_the_top": {"bonds_to_the_slab_Å": {"Rh1–Rh(s)": [2.66, 2.7, 2.73, 2.74, 2.78], "Cl2–Rh(s)": [2.41], "P8–Rh(s)": [2.32], "B11–Rh(s)": [2.03, 2.06, 2.19], "H12–Rh(s)": [1.86], "H13–Rh(s)": [1.8]}, "own_bonds_Å": {"Rh1–Cl2": 2.64, "Rh1–P4": 2.16, "F3–P4": 1.59, "P4–F5": 1.58, "P4–F6": 1.58, "Rh1–P8": 2.37, "F7–P8": 1.61, "P8–F9": 1.6, "P8–F10": 1.59, "Cl2–B11": 2.32, "B11–H12": 1.29, "B11–H13": 1.32}, "bader_charge_e": -0.29, "bader_charges_e": {"Rh1": -0.02, "Cl2": -0.4, "F3": -0.81, "P4": 2.44, "F6": -0.8, "P8": 2.31, "B11": 0.91}, "work_function_eV": {"clean": 5.14, "with_it": 5.52}, "d_band_centre_of_the_bonded_atoms_when_clean_eV": -1.74, "largest_move_of_a_slab_atom_Å": 0.17, "wavenumbers_cm-1": "86i 17 29 33 46 64 83 90 109 112 126 151 182 187 199 213 230 264 274 295 343 352 386 403 449 480 493 539 690 712 739 765 775 790 820 824 1139 1827 1944", "structure_Å": "Rh1 0.00 0.00 0.93; Cl2 1.72 -1.88 1.61; F3 0.57 3.13 1.85; P4 0.20 1.65 2.31; F5 1.24 1.53 3.48; F6 -1.07 2.04 3.17; F7 -0.80 -0.80 3.69; P8 -1.46 -1.27 2.29; F9 -1.36 -2.82 2.73; F10 -2.93 -0.92 2.78; B11 3.99 -1.76 1.15; H12 4.49 -2.78 1.78; H13 4.22 -0.61 1.75; Rh(s) -0.21 1.48 -1.37; Rh(s) 0.32 -1.20 -1.42; Rh(s) 2.18 0.61 -0.68; Rh(s) -1.93 -1.68 0.06; Rh(s) -2.37 1.01 0.05; Rh(s) 2.69 -2.07 -0.59; Rh(s) 5.20 -3.04 0.08; Rh(s) 4.66 -0.18 0.06"}}, "notes": ["Whatever has over nine atoms other than H is in a wider cell than the rest. Each energy is taken against its own cell's clean slab."], "doubts": ["Some of these results are doubtful; see the notes after them."], "notes_on_the_results": {"doubts": ["RhCl(PF3)2* is 0.16 eV higher in rev-vdW-DF2 in the lowest pose found with no bond past the usual limit."]}, "run_times": ["a search for a fragment's poses with the learned potential PET-MAD (130 atoms): 2,266 s on 16 vCPUs (AMD EPYC).", "a search for a step's saddles with the learned potential PET-MAD, 2 runs (133 atoms): 2,567 to 2,635 s each on 16 vCPUs (AMD EPYC).", "rev-vdW-DF2 search for a saddle and its ends in our DFT code, with the learned potential PET-MAD choosing the steps, 5 runs (133 atoms): 4,189 to 19,354 s each on 16 vCPUs (AMD EPYC, Intel Xeon).", "rev-vdW-DF2 relaxation of a slab in our DFT code (120 atoms): 124 s on 16 vCPUs (AMD EPYC).", "rev-vdW-DF2 single point on a slab in our DFT code, with a search for lower electronic states, 3 runs (120 to 133 atoms): 351 to 678 s each on 16 vCPUs (AMD EPYC, Intel Xeon).", "r²SCAN+rVV10 single point on a slab in our DFT code, with a search for lower electronic states, 2 runs (120 to 133 atoms): 295 to 752 s each on 16 vCPUs (AMD EPYC, Intel Xeon).", "optB88-vdW single point on a slab in our DFT code, with a search for lower electronic states, 2 runs (120 to 133 atoms): 85 to 109 s each on 16 vCPUs (AMD EPYC).", "RPBE single point on a slab in our DFT code, with a search for lower electronic states, 2 runs (120 to 133 atoms): 143 to 174 s each on 16 vCPUs (Intel Xeon).", "searches for saddles and their ends with a learned potential, and not DFT (133 atoms): 33 s on one shared H100.", "rev-vdW-DF2 relaxation of a held top in our DFT code, with the learned potential PET-MAD choosing the steps, 2 runs (133 atoms): 178 to 652 s each on 16 vCPUs (AMD EPYC, Intel Xeon).", "rev-vdW-DF2 force constants of an adsorbate by finite differences in our DFT code, 3 runs (133 atoms): 1,148 to 3,858 s each on 16 vCPUs (AMD EPYC, Intel Xeon)."]}